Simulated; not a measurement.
{"formula": "YRh4GaSn2", "space_group": "R-3m", "property": "Mössbauer parameters", "of": {"nucleus": "119Sn"}, "method": {"name": "r²SCAN", "program": "dft", "known_error": "In our tests its isomer shifts missed 27 measured ones by 0.12 mm/s on average, and its splittings were typically a quarter off, and too large for tin(II)."}, "notes": ["The parameters are for atoms at rest. Velocities are for the γ ray of 23.87 keV. The splitting has the sign of eQVzz, for the excited level's tabulated quadrupole moment Q of −132 mb (Stone, IAEA, INDC(NDS)-0833, 2021).", "The isomer shift is against CaSnO₃ or SnO₂, from the density at the nucleus by a straight line that is fitted to the measured shifts of 27 sites. How well it ranks similar crystals hasn't been tested.", "Spin–orbit coupling is left out, which can move the gradients at and beside Sn. In our tests it moved some heavy elements' by next to nothing, and Bi's in Bi₂Se₃ by over half."], "values": {"sites": {"Sn": {"isomer_shift_mm_per_s": 1.44, "quadrupole_splitting_mm_per_s": -1.2, "Vzz_1e21_V_per_m2": 14.5, "asymmetry": 0, "Vzz_axis": "along c (towards a neighbouring Rh)"}}}, "structure": {"cell": {"a": 4.496, "c": 23.403}, "sites": [["Y", "3a", 0, 0, 0], ["Rh", "6c", 0, 0, 0.1319], ["Rh", "6c", 0, 0, 0.3968], ["Ga", "3b", 0, 0, 0.5], ["Sn", "6c", 0, 0, 0.2496]], "relaxed_in": "r²SCAN", "starting_structure": "a calculated one from the Alexandria database"}, "ground_state": {"method": "r²SCAN", "program": "dft", "energy_above_hull_meV_per_atom": 67, "magnetic_order": "none"}, "notes_on_the_results": {"notes": ["By Löwdin's projections, Sn's valence shell holds 1.24 s and 2.74 p electrons, of which the p orbital along the axis of Vzz holds 0.86 electrons, and the two across it 0.94 each on average. These counts move charge from anions to cations, so they compare only between sites with like neighbours, and to about 0.03 electron. In our tests an imbalance of under 0.2 electron followed the gradient poorly. In a few test crystals an s electron was worth about +3.6 mm/s of shift, and a p electron −0.4."]}, "run_times": {"this_property": ["r²SCAN single point with electric field gradients (8 atoms, 2,916 k-points): 15 s on 16 vCPUs (AMD EPYC).", "r²SCAN single point with electric field gradients (8 atoms, 1,372 k-points): 30 s on 4 vCPUs (AMD EPYC).", "r²SCAN single point (8 atoms, 864 k-points): 21 s on 4 vCPUs (AMD EPYC).", "Together these used 7.4 vCPU-minutes."]}}